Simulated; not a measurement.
{"formula": "Lu5Ge3", "space_group": "P6_3/mcm", "property": "relaxed structure and ground state", "method": {"name": "B3LYP", "program": "dft", "in_general": "The crystal is relaxed with density functional theory in a plane-wave PAW code, using B3LYP, a hybrid functional that was fitted to molecules, with a fifth of exact exchange, with spin. DFT starts from a learned potential's guess (PET-MAD or PET-OMat) where that lies near the starting structure, and from the starting structure too where the guess goes far. A few collinear magnetic orders are tried wherever a moment survives, and the relaxation keeps the starting symmetry unless such an order lowers it. All this is at 0 K, for perfectly ordered crystals, without zero-point energy, spin–orbit coupling, a Hubbard U or long-range dispersion forces. Here r²SCAN relaxes each crystal first and searches its magnetic orders. B3LYP then relaxes it again on a coarser k-mesh, and its energy is corrected to the usual mesh by the change that r²SCAN shows between the two. In HSE06, where we tested it, that leaves an error of about 2 meV per atom in an insulator, and up to 20 in a metal. Where both functionals give a crystal no moments and a gap of over 0.15 eV, and r²SCAN shows that the coarser mesh displaces its structure, that is corrected in the same way."}, "notes": ["B3LYP began from r²SCAN's result, and ran on a coarser k-mesh. Its energy is corrected to the usual mesh by the change that r²SCAN shows between the two, which in a metal leaves it uncertain by 5 to 20 meV per atom."], "values": {"volume_Å3_per_atom": 23.79, "density_g_per_cm3": 9.53, "formation_energy_eV_per_atom": -0.797, "band_gap_eV": 0.0, "magnetic_order": "none"}, "structure": {"cell": {"a": 8.343, "c": 6.315}, "sites": [["Lu", "4d", "1/3", "2/3", 0], ["Lu", "6g", 0.2405, 0, 0.25], ["Ge", "6g", 0.6082, 0, 0.25]], "relaxed_in": "B3LYP", "starting_structure": "a calculated one from the Materials Project", "before_relaxation": {"space_group": "P6_3/mcm", "cell": {"a": 8.233, "c": 6.204}, "sites": [["Lu", "4d", "1/3", "2/3", 0], ["Lu", "6g", 0.2412, 0, 0.25], ["Ge", "6g", 0.6064, 0, 0.25]]}}, "notes_on_the_results": {"notes": ["Relaxed Lu₅Ge₃: space group P6_3/mcm, 16 atoms in the primitive cell, 23.79 Å³ per atom, 9.53 g/cm³", "Neighbours: Lu1 has 6 Ge at 3.02 Å and 8 Lu (2 at 3.16 and 6 at 3.60 Å). Lu2 has 5 Ge (2 at 2.86, 1 at 3.07 and 2 at 3.40 Å) and 6 Lu (2 at 3.47 and 4 at 3.60 Å). Ge has 9 Lu at 2.86 to 3.40 Å. The shortest Ge–Ge distance is 3.64 Å.", "Formation energy: −0.797 eV per atom, from hcp Lu (space group P6_3/mmc, ferromagnetic in the lowest state that our search found in B3LYP, unlike the real metal) and Ge (space group Fd-3m).", "Magnetism: no moments. No lower state with moments came from a search in r²SCAN.", "r²SCAN had relaxed the crystal to 22.76 Å³ per atom.", "Band gap (B3LYP): none, so it is a metal."]}, "run_times": {"this_calculation": ["r²SCAN single point, 13 runs: from 10 s (16 atoms, 36 k-points) to 1.8 min (32 atoms, 75 k-points, spin-polarised, light settings) on 4 vCPUs, summing to 11 min.", "r²SCAN relaxation (16 atoms, 150 k-points, 4 steps): 32 s on 4 vCPUs (Intel Xeon 6975P-C).", "B3LYP relaxation (16 atoms, 36 k-points, 5 steps): 6.5 min on 32 vCPUs (Intel Xeon).", "Together these used 4.2 vCPU-hours."]}}